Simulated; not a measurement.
{"formula": "Na2Sn(OH)6", "space_group": "R-3", "property": "Bader charges", "method": {"name": "r²SCAN+rVV10, with Bader's analysis of the density", "program": "our DFT code", "known_error": "In our tests on over 100 crystals, our DFT code's and VASP's mean charges of an element differed by 0.01 e in the median, and by about 0.3 e at most, in perchlorates, where our DFT code's match a calculation with all the electrons."}, "notes": ["A Bader charge is not an oxidation state: in a salt it's usually smaller, and in an alloy it also counts how the atoms share the space.", "Our own script averages the atoms' charges, and gives any maximum of the density on a bond between two like atoms of a non-metal or metalloid to those atoms.", "The values leave out spin–orbit coupling.", "The remaining notes are on the crystal's structure and ground state.", "A real form can lie above another if it is made at high pressure or temperature. DFT can also misrank two forms, as r²SCAN puts rutile above anatase, and hcp Co above bcc.", "The gap in r²SCAN+rVV10 is typically 20 to 30% too narrow, by our tests."], "structure": {"cell": {"a": 5.875, "c": 13.922}, "sites": [["Na", "6c", 0, 0, 0.333], ["Sn", "3a", 0, 0, 0], ["O", "18f", 0.0017, 0.296, 0.0813], ["H", "18f", 0.039, 0.2787, 0.1476]], "relaxed_in": "r²SCAN+rVV10", "starting_structure": "a measured one from the Crystallography Open Database"}, "values": {"mean_charges_e": {"Na": 0.88, "Sn": 2.58, "O": -1.3, "H": 0.57}, "mean_basin_volumes_Å3": {"Na": 8.0, "Sn": 10.0, "O": 16.4, "H": 2.4}}, "ground_state": {"method": "r²SCAN+rVV10", "program": "our DFT code", "energy_above_hull_meV_per_atom": 8, "magnetic_order": "none"}, "notes_on_the_results": {"notes": ["The remaining notes are on the crystal's structure and ground state.", "The crystal lies 8 meV per atom above another structure of this formula, one from OQMD in space group P-3."]}, "run_times": {"this_property": ["Our DFT code, r²SCAN+rVV10 single point with Bader charges (15 atoms, 7×7×7 k-mesh): 7 s on 16 vCPUs (AMD EPYC)."]}}